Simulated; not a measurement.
{"formula": "Y6AlSb2", "space_group": "P-62m", "property": "a calculation that gave no result", "of": {"calculation": "magnetocrystalline anisotropy", "settings": {"functional": "r2SCAN", "self-consistent": false}}, "method": {"name": "magnetocrystalline anisotropy, for the crystal as relaxed in r²SCAN+rVV10", "program": "dft"}, "notes": ["The remaining notes are on the crystal's structure and ground state.", "r²SCAN+rVV10 can give a metal moments that are too large, or that the real one lacks, and can choose the wrong order."], "structure": {"cell": {"a": 8.134, "c": 4.424}, "sites": [["Y", "3f", 0.4086, 0, 0], ["Y", "3g", 0.7547, 0, 0.5], ["Al", "1a", 0, 0, 0], ["Sb", "2d", "1/3", "2/3", 0.5]], "relaxed_in": "r²SCAN+rVV10", "starting_structure": "a calculated one from the Alexandria database"}, "ground_state": {"method": "r²SCAN+rVV10", "program": "dft", "energy_above_hull_meV_per_atom": 0, "magnetic_order": "ferromagnetic"}, "notes_on_the_results": {"notes": ["The anisotropy is not settled, since the spins' response to spin–orbit coupling could not be solved."]}, "run_times": {"this_calculation": ["r²SCAN single point with force-theorem magnetic anisotropy, stopped by an error (9 atoms, 225 k-points, spin-polarised): 55 s on 16 vCPUs (AMD EPYC)."]}}